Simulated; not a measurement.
{"formula": "Zr2Pt9In", "space_group": "P4/mmm", "property": "optical response and colour of a metal", "method": {"name": "r²SCAN", "program": "dft", "known_error": "In our tests on 21 metals, its reflectance near 633 nm missed the measured one by 4 percentage points in the median, but by 19 to 28 in copper, TiN and AuAl₂, and in an earlier test by 38 in VN."}, "notes": ["The spectrum is that of independent particles, without local fields or spin–orbit coupling. The free electrons' damping isn't calculated, but taken as 0.1 eV. The transitions between bands are smeared by 0.1 eV, and their lifetimes, which would smooth peaks and dips, are left out.", "A reflectance is a flat surface's at normal incidence, and the colour is that of its mirror reflection in daylight. They and ε are means over polarisations. The film is free-standing and has that mean ε, and the sunlight is AM1.5G. The sphere is far smaller than the wavelength, and a value for a range is a mean over photon energy.", "The lowest plasmon is taken as the first energy at which ε₁ rises through zero with an ε₂ under 2, or under 5 if that zero is sharp. The strongest peak of energy loss can lie far higher. Over 8 eV ε₁ often grazes zero, so the plasmon can be many eV wide, and another zero could have counted. Its energy hasn't been tested against measurement."], "values": {"unscreened_plasma_energy_of_free_electrons_eV": 2.85, "least_unscreened_plasma_energy_over_polarisations_eV": 2.62, "polarisation_of_plasmon_and_onset": "across c", "lowest_plasmon_eV": 12.86, "interband_onset_eV": null, "reflectance_percent": {"450 nm": 60, "550 nm": 60, "633 nm": 61, "650 nm": 61}, "permittivity_at_633_nm": {"ε1": 11, "ε2": 39}, "interband_ε2": {"0.5 eV": 28, "0.75 eV": 29, "1 eV": 22, "1.25 eV": 25, "1.5 eV": 32, "2 eV": 38, "3 eV": 24, "5 eV": 8.8}, "colour_CIELAB": {"L*": 82, "a*": 0, "b*": 0, "C*": 0}, "sunlight_absorbed_by_an_opaque_piece_percent": 42, "daylight_through_a_10_nm_film_percent": 11, "width_of_hyperbolic_range_eV": 0.0, "absorption_of_a_small_sphere_in_water_um2_per_um3": {"400 to 700 nm": 8.3, "700 to 1350 nm": 2.3}, "mean_interband_ε2_from_800_to_2500_nm": 27}, "structure": {"cell": {"a": 4.02, "c": 12.051}, "sites": [["Zr", "2g", 0, 0, 0.3311], ["Pt", "1c", 0.5, 0.5, 0], ["Pt", "2e", 0, 0.5, 0.5], ["Pt", "2h", 0.5, 0.5, 0.3342], ["Pt", "4i", 0, 0.5, 0.1699], ["In", "1a", 0, 0, 0]], "relaxed_in": "r²SCAN", "starting_structure": "a calculated one from the Alexandria database"}, "ground_state": {"method": "r²SCAN", "program": "dft", "energy_above_hull_meV_per_atom": 0, "magnetic_order": "none"}, "notes_on_the_results": {"notes": ["The free electrons' plasma energy is 2.85 eV (3.0 across c and 2.6 along c). The plasmon is given for light polarised across c, where the crystal conducts best. That polarisation's ε₁ first rises through zero at 0.41 eV, but with an ε₂ of 31 that is too damped to count as a plasmon. The lowest zero that is sharp, or has little loss, is the plasmon at 12.86 eV.", "Up to 8 eV, the mean ε₂ of the transitions between bands has local peaks of 31 at 0.6 eV and 42 at 1.9 eV. For light polarised across c, the ε₂ of the transitions between bands is already over 1 at 0.3 eV, the lowest energy that is looked at, so no onset is given. A clear window, in which it stays under 1 just above the plasmon, is looked for only where the plasmon lies under 5 eV.", "The absorption of a small sphere of it in water has no strong, clear peak between 0.5 and 5 eV, but rises to 60 μm² per μm³ by 5 eV. The sphere's plasmon needs ε₁ near −3.5 and a small ε₂.", "From 3.62 eV to 3.82 eV, ε₁ is negative for one polarisation and positive for another, and that is the widest of several such stretches. But to count as hyperbolic it has to be larger in size than ε₂ in both, and no such range is 0.05 eV wide. Within that stretch it comes nearest at 3.68 eV, where ε is −1.9 + 15i across c and 0.49 + 15i along c."]}, "run_times": {"this_property": ["r²SCAN single point with independent-particle optics (12 atoms, 324 k-points, 162-point k-mesh for the optics, 214 bands, k·p interpolation between the k-points): 3.8 min on 4 vCPUs (AMD EPYC)."]}}